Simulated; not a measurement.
{"formula": "WSe2", "space_group": "P6_3/mmc", "property": "a dopant's or impurity's charge states, levels and formation energy", "of": {"defect": "Re on W's site"}, "series": ["Guests on W's site in WSe2 (P6_3/mmc)", "Re on W's site in different crystals"], "results": {"r²SCAN+rVV10": {"method": {"name": "r²SCAN+rVV10 supercell at one k-point, searched from several starting structures in PBEsol, corrected for its size, and set against HSE06's band edges, with the energies of the states that are stable or nearly so from a larger supercell of 114 atoms at four k-points", "program": "VASP 6.6.1 for the supercells and the alignment of the band edges, and our DFT code for the host's permittivities, gap in HSE06 and competing phases, with our own scripts for the search, the relaxations and the size correction", "known_error": "As it's run here, against 33 measured levels of 4d and 5d metals on a site (21 in Si or Ge), this method was 0.18 eV off on average, or 14% of the gap (35% at worst), and mostly too high, where guessing mid-gap is 26% off. Any that it didn't find in the gap (5) count as at its edge. That passed our mark. The tests of the method as it's run here weren't blind: the calculation, and our rules for which values count, were refined after results on those cases had been seen, though nothing was fitted to them. Formation energies were checked only for 8 interstitial 3d metals in Si, and were 0.43 eV (16%) from measured ones on average, and mostly too low.", "formation_energies": "They are VASP's, all raised by 0.02 eV, which is our DFT code's difference from it on single points at a charge of +1, each with its own elements. That is because VASP's PAW files here are lighter."}, "values": {"host_band_gap_in_HSE06_eV": 1.5, "stable_charges": [1, 0, -1], "transition_levels": [{"charges": "+1/0", "above_valence_band_eV": 1.12, "below_conduction_band_eV": 0.38}, {"charges": "0/-1", "above_valence_band_eV": 1.39, "below_conduction_band_eV": 0.11}], "formation_energy_with_fermi_level_at_valence_band_top_eV": {"+1": 0.42, "0": 1.55, "-1": 2.94}, "formation_energy_with_fermi_level_in_mid_gap_eV": 1.18, "growth_for_these_energies": {"chemical_potentials_from_elements_at_0_K_eV": {"Re": 0.0, "W": 0.0}}, "unpaired_electrons": {"+1": 0, "0": 1, "-1": 0}, "capture_of_a_carrier": {"check_of_the_relaxation_energy": {"method": "r²SCAN+rVV10 in VASP, on its own structures, corrected for each cell's size", "in_the_first_supercell_at_one_k_point_eV": 0.23, "in_114_atoms_with_four_k_points_eV": 0.23}, "charge_before": 0, "captures": "hole", "zero_phonon_line_eV": 1.12, "relaxation_energy_eV": 0.23, "mean_phonon_energy_meV": 16, "huang_rhys_factor": 14.1, "classical_barrier_to_nonradiative_capture_eV": 0.88, "emission_peak_if_radiative_eV": 0.9, "emission_width_at_300_K_eV": 0.26}}, "bader_charges": {"method": "Bader's partition of r²SCAN+rVV10's density in our DFT code, on VASP's structures and spins, in units of e. They are usually much smaller than formal charges.", "by_the_cell's_charge": {"+1": {"guest": 0.7, "atom_that_it_replaces": 1.18, "nearest_neighbours": [{"element": "Se", "count": 6, "mean_charge": -0.47, "in_the_perfect_crystal": -0.59}]}, "0": {"guest": 0.7, "atom_that_it_replaces": 1.18, "nearest_neighbours": [{"element": "Se", "count": 6, "mean_charge": -0.52, "in_the_perfect_crystal": -0.59}]}, "−1": {"guest": 0.64, "atom_that_it_replaces": 1.18, "nearest_neighbours": [{"element": "Se", "count": 6, "mean_charge": -0.55, "in_the_perfect_crystal": -0.59}]}}}, "second_code": {"method": "Our DFT code repeated the stable states in r²SCAN+rVV10 as single points on VASP's structures and spins, with its own PAW files and its own energies of the elements. It then searched each for a lower electronic state, with the spin free and the atoms held. The structures, the band edges, any change in a larger supercell and any hydrogen-like estimate are taken from the first calculation, so those aren't checked.", "levels_above_valence_band": {"(+1/0)": {"VASP_eV": 1.12, "dft_eV": 1.13, "difference_as_percent_of_the_gap": 0.5}, "(0/−1)": {"VASP_eV": 1.39, "dft_eV": 1.4, "difference_as_percent_of_the_gap": 0.7}}, "formation_energy_from_the_elements_in_mid_gap": {"VASP_eV": 1.16, "dft_eV": 1.18, "difference_as_percent": 1.6}, "search_by_charge": {"+1": "It found no state more than 0.05 eV lower.", "0": "It found no state more than 0.05 eV lower.", "−1": "It found no state more than 0.05 eV lower."}}, "g0w0": {"method": "Our DFT code ran G₀W₀ from r²SCAN, without spin–orbit coupling, on the host's own cell, with a k-mesh of 5×5×2, and on the defect's closed shells, with the supercell's 54 sites and one k-point. A closed shell's quasiparticle gives the level with the atoms held, and our own code corrects that for the cell's size, taking its charge as a point. It also adds the change that treating the layers as dielectric slabs makes to r²SCAN+rVV10's level in that cell. VASP's energy of the relaxation that follows is added where an electron leaves, and subtracted where one arrives. A level that takes several electrons at once is the mean of its steps. These levels weren't converged in the cell's size or checked against measurements, and a d or f level can depend strongly on the functional from which G₀W₀ starts.", "host's_gap_eV": 1.48, "levels": {"(+1/0)": {"r²SCAN+rVV10's_level_as_percent_of_HSE06's_gap": 75, "G₀W₀'s_level_above_its_valence_band_eV": 1.08, "as_percent_of_its_gap": 73, "steps": [{"from_charge": 1, "to_charge": 0, "G₀W₀'s_level_with_the_atoms_held_eV": 1.21, "r²SCAN+rVV10's_relaxation_energy_eV": 0.14, "change_in_a_larger_supercell_eV": 0.01}]}, "(0/−1)": {"r²SCAN+rVV10's_level_as_percent_of_HSE06's_gap": 93, "G₀W₀'s_level_above_its_valence_band_eV": 1.47, "as_percent_of_its_gap": 100, "steps": [{"from_charge": -1, "to_charge": 0, "G₀W₀'s_level_with_the_atoms_held_eV": 1.37, "r²SCAN+rVV10's_relaxation_energy_eV": 0.14, "change_in_a_larger_supercell_eV": -0.04}]}}}}, "HSE06": {"method": {"name": "HSE06 supercell at one k-point, with the atoms relaxed from where r²SCAN+rVV10 left them after a search in PBEsol, and corrected for its size, with r²SCAN+rVV10's changes of energy in a larger supercell of 114 atoms at four k-points", "program": "Our DFT code, after the semilocal runs in VASP 6.6.1, with our own scripts for the search, the relaxations and the size correction", "known_error": "As it's run here, against 33 measured levels of 4d and 5d metals on a site (21 in Si or Ge), this method was 0.12 eV off on average, or 10% of the gap (32% at worst), and mostly too high, where guessing mid-gap is 26% off. Any that it didn't find in the gap (6) count as at its edge. That passed our mark. The tests of the method as it's run here weren't blind: the calculation, and our rules for which values count, were refined after results on those cases had been seen, though nothing was fitted to them."}, "values": {"host_band_gap_eV": 1.51, "stable_charges": [1, 0, -1], "transition_levels": [{"charges": "+1/0", "above_valence_band_eV": 1.07, "below_conduction_band_eV": 0.44}, {"charges": "0/-1", "above_valence_band_eV": 1.35, "below_conduction_band_eV": 0.16}], "capture_of_a_carrier": {"check_of_the_relaxation_energy": {"method": "r²SCAN+rVV10 in VASP, on its own structures, corrected for each cell's size", "in_the_first_supercell_at_one_k_point_eV": 0.23, "in_114_atoms_with_four_k_points_eV": 0.23}, "charge_before": 0, "captures": "hole", "zero_phonon_line_eV": 1.07, "relaxation_energy_eV": 0.27, "mean_phonon_energy_meV": 17, "huang_rhys_factor": 15.9, "classical_barrier_to_nonradiative_capture_eV": 0.59, "emission_peak_if_radiative_eV": 0.8, "emission_width_at_300_K_eV": 0.28}}}, "DD-RSH-CAM": {"method": {"name": "DD-RSH-CAM supercell at one k-point, with the atoms relaxed from where r²SCAN+rVV10 left them after a search in PBEsol, and corrected for its size, with r²SCAN+rVV10's changes of energy in a larger supercell of 114 atoms at four k-points", "program": "Our DFT code, after the semilocal runs in VASP 6.6.1, with our own scripts for the search, the relaxations and the size correction", "known_error": "As it's run here, against 31 measured levels of 4d and 5d metals on a site (21 in Si or Ge), this method was 0.17 eV off on average, or 13% of the gap (32% at worst), and mostly too high, where guessing mid-gap is 25% off. Any that it didn't find in the gap (6) count as at its edge. That passed our mark. It gave no value for 2 more. The tests of the method as it's run here weren't blind: the calculation, and our rules for which values count, were refined after results on those cases had been seen, though nothing was fitted to them."}, "values": {"host_band_gap_eV": 1.51, "stable_charges": [1, 0, -1], "transition_levels": [{"charges": "+1/0", "above_valence_band_eV": 1.07, "below_conduction_band_eV": 0.44}, {"charges": "0/-1", "above_valence_band_eV": 1.38, "below_conduction_band_eV": 0.13}], "capture_of_a_carrier": {"check_of_the_relaxation_energy": {"method": "r²SCAN+rVV10 in VASP, on its own structures, corrected for each cell's size", "in_the_first_supercell_at_one_k_point_eV": 0.23, "in_114_atoms_with_four_k_points_eV": 0.23}, "charge_before": 0, "captures": "hole", "zero_phonon_line_eV": 1.07, "relaxation_energy_eV": 0.26, "mean_phonon_energy_meV": 17, "huang_rhys_factor": 15.3, "classical_barrier_to_nonradiative_capture_eV": 0.63, "emission_peak_if_radiative_eV": 0.81, "emission_width_at_300_K_eV": 0.28}}}}, "agreement": "The functionals r²SCAN+rVV10, HSE06 and DD-RSH-CAM agree that this defect can turn positive (a donor level) or negative (an acceptor level), and that it is stable at a charge of +1, 0 and −1. A level counts here however deep it is, and needn't dope the crystal. Of the levels that can be compared, (+1/0) differs most: r²SCAN+rVV10, HSE06 and DD-RSH-CAM put it 75%, 71% and 71% of the way up their gaps, and differ by 4% of the gap. These results aren't independent: the hybrids start from r²SCAN+rVV10's structures and spins, or from each other's, and try no other charge, and r²SCAN+rVV10 takes HSE06's band edges.", "formation_energy_from_the_elements_in_mid_gap": {"about": "The guest comes from its element at 0 K, and any atom that it replaces returns to its own, so no compound limits their chemical potentials. The Fermi level is in the middle of HSE06's gap, and each method has its own lowest charge there. The elements have r²SCAN's structures and magnetic orders in each method, but for weak moments and moves worth under 0.05 eV, and any change that r²SCAN found in a larger supercell is added in each. Unless it's noted otherwise, the r²SCAN and rev-vdW-DF2 values are VASP's, shifted by our DFT code's difference from it on single points in r²SCAN. The HSE06 value comes from the same code and supercells as its levels, with no dispersion forces. The rev-vdW-DF2 value comes from single points in VASP on r²SCAN's structures and spins, at each charge within 0.5 eV of the lowest in r²SCAN. HSE06's and rev-vdW-DF2's formation energies haven't been checked against measurements. HSE06's value rests on elemental Re and W, and a hybrid is poorly suited to a metal with partly filled d bands.", "r²SCAN+rVV10": {"program": "VASP, shifted towards our DFT code", "charge": 1, "energy_eV": 1.18}, "HSE06": {"program": "our DFT code", "charge": 1, "energy_eV": 1.16, "by_charge_with_fermi_level_at_valence_band_top_eV": {"+1": 0.4, "0": 1.47, "−1": 2.83}}, "rev-vdW-DF2": {"program": "VASP, shifted towards our DFT code", "charge": 1, "energy_eV": 1.13}, "agreement": {"on_the_sign": "they agree", "spread_eV": 0.05, "spread_as_percent_of_the_mean_size": 4}}, "explaining_quantities": {"about": "These are for the first supercell, and the charges that came out stable, except those whose energy is only an estimate. Each functional relaxes from the last one's structure, and stops once it's predicted to gain under 8 meV more (16 in r²SCAN, after its first step), so distances may be a few hundredths of an Å off its own minimum, or still the last one's. One k-point can split bonds that should be equal, by as much as 6% for a soft centre in a narrow gap, and so a splitting of that size doesn't show a real distortion. A guest's move off its site may be false too. Orbitals are Kohn–Sham ones at the supercell's one k-point, which misses the band edges, and count from that functional's own valence-band top with no correction for the cell's charge, so they aren't transition levels. The nearest atoms needn't all be bonded.", "host_band_edges_on_r²SCAN+rVV10's_structure_with_the_mean_potentials_aligned": {"r²SCAN+rVV10": {"valence_band_top_eV": 0.0, "conduction_band_bottom_eV": 1.12}, "HSE06": {"valence_band_top_eV": -0.2, "conduction_band_bottom_eV": 1.3}}, "host_static_permittivity_in_r²SCAN_principal_values": [6.3, 14.6, 14.6], "r²SCAN+rVV10": {"moments_and_shares": "within VASP's atomic spheres", "nearest_atoms_of_the_replaced_atom_Å": {"Se": [2.52, 2.52, 2.53, 2.53, 2.53, 2.53]}, "by_charge": {"+1": {"no_atom_moved_in_this_functional": true, "nearest_atoms_Å": {"Se": [2.5, 2.51, 2.51, 2.51, 2.52, 2.52]}, "guest_off_its_site_Å": 0.0, "largest_move_of_a_host_atom_Å": 0.02, "the_cell's_moment_μB": 0, "highest_filled_orbital": {"eV": -0.3, "percent_on_the_guest": 1}, "lowest_empty_orbital": {"eV": 0.93, "percent_on_the_guest": 33}}, "0": {"no_atom_moved_in_this_functional": true, "nearest_atoms_Å": {"Se": [2.48, 2.48, 2.52, 2.52, 2.53, 2.53]}, "guest_off_its_site_Å": 0.16, "largest_move_of_a_host_atom_Å": 0.07, "the_cell's_moment_μB": 1, "moment_on_the_guest_μB": 0.52, "highest_filled_orbital": {"eV": 0.79, "percent_on_the_guest": 32}, "lowest_empty_orbital": {"eV": 1.29, "percent_on_the_guest": 28}}, "-1": {"no_atom_moved_in_this_functional": true, "nearest_atoms_Å": {"Se": [2.46, 2.46, 2.53, 2.54, 2.55, 2.55], "W": [3.05]}, "guest_off_its_site_Å": 0.29, "largest_move_of_a_host_atom_Å": 0.14, "the_cell's_moment_μB": 0, "highest_filled_orbital": {"eV": 1.06, "percent_on_the_guest": 34}, "lowest_empty_orbital": {"eV": 1.53, "percent_on_the_guest": 4}}}}, "HSE06": {"moments_and_shares": "Hirshfeld's and Voronoi's, in our DFT code", "nearest_atoms_of_the_replaced_atom_Å": {"Se": [2.52, 2.52, 2.52, 2.52, 2.52, 2.52]}, "by_charge": {"+1": {"no_atom_moved_in_this_functional": true, "nearest_atoms_Å": {"Se": [2.5, 2.5, 2.51, 2.51, 2.51, 2.51]}, "guest_off_its_site_Å": 0.0, "largest_move_of_a_host_atom_Å": 0.02, "the_cell's_moment_μB": 0, "highest_filled_orbital": {"eV": -0.34, "percent_on_the_guest": 1}, "lowest_empty_orbital": {"eV": 1.32, "percent_on_the_guest": 27}}, "0": {"nearest_atoms_Å": {"Se": [2.47, 2.47, 2.51, 2.51, 2.52, 2.52]}, "guest_off_its_site_Å": 0.17, "largest_move_of_a_host_atom_Å": 0.08, "the_cell's_moment_μB": 1, "moment_on_the_guest_μB": 0.52, "highest_filled_orbital": {"eV": 0.63, "percent_on_the_guest": 25}, "lowest_empty_orbital": {"eV": 1.71, "percent_on_the_guest": 21}}, "-1": {"nearest_atoms_Å": {"Se": [2.44, 2.44, 2.53, 2.53, 2.55, 2.55], "W": [3.02, 3.04]}, "guest_off_its_site_Å": 0.33, "largest_move_of_a_host_atom_Å": 0.15, "the_cell's_moment_μB": 0, "highest_filled_orbital": {"eV": 0.97, "percent_on_the_guest": 29}, "lowest_empty_orbital": {"eV": 1.95, "percent_on_the_guest": 2}}}}, "DD-RSH-CAM": {"moments_and_shares": "Hirshfeld's and Voronoi's, in our DFT code", "nearest_atoms_of_the_replaced_atom_Å": {"Se": [2.52, 2.52, 2.52, 2.52, 2.52, 2.52]}, "by_charge": {"+1": {"nearest_atoms_Å": {"Se": [2.5, 2.5, 2.5, 2.5, 2.51, 2.51]}, "guest_off_its_site_Å": 0.0, "largest_move_of_a_host_atom_Å": 0.02, "the_cell's_moment_μB": 0, "highest_filled_orbital": {"eV": -0.33, "percent_on_the_guest": 1}, "lowest_empty_orbital": {"eV": 1.35, "percent_on_the_guest": 27}}, "0": {"nearest_atoms_Å": {"Se": [2.47, 2.47, 2.51, 2.51, 2.52, 2.53]}, "guest_off_its_site_Å": 0.17, "largest_move_of_a_host_atom_Å": 0.08, "the_cell's_moment_μB": 1, "moment_on_the_guest_μB": 0.56, "highest_filled_orbital": {"eV": 0.63, "percent_on_the_guest": 24}, "lowest_empty_orbital": {"eV": 1.73, "percent_on_the_guest": 20}}, "-1": {"nearest_atoms_Å": {"Se": [2.44, 2.44, 2.53, 2.53, 2.55, 2.55], "W": [3.03, 3.05]}, "guest_off_its_site_Å": 0.32, "largest_move_of_a_host_atom_Å": 0.15, "the_cell's_moment_μB": 0, "highest_filled_orbital": {"eV": 0.97, "percent_on_the_guest": 28}, "lowest_empty_orbital": {"eV": 1.95, "percent_on_the_guest": 2}}}}}, "structure": {"host": {"relaxed_in": "r²SCAN+rVV10", "relaxed_by": "our DFT code", "cell": {"a": 3.3, "c": 13.151}, "sites": [["W", "2c", "1/3", "2/3", 0.25], ["Se", "4f", "1/3", "2/3", 0.6234]], "starting_structure": "a measured one from the Crystallography Open Database"}, "defect_in_r²SCAN+rVV10": {"supercell_vectors_Å": [[9.9, 0.0, 0.0], [4.95, 8.574, 0.0], [0.0, 0.0, 13.151]], "the_16_nearest_atoms_from_the_guest_by_charge_Å": {"+1": [["Se", -1.63, -0.94, 1.65], ["Se", -1.63, -0.94, -1.65], ["Se", 1.65, -0.94, 1.65], ["Se", 1.64, -0.94, -1.65], ["Se", 0.0, 1.9, 1.65], ["Se", 0.0, 1.9, -1.65], ["W", -3.3, 0.0, 0.0], ["W", 3.3, 0.0, 0.0], ["W", -1.65, -2.86, 0.0], ["W", 1.65, 2.86, 0.0], ["W", -1.65, 2.86, 0.0], ["W", 1.65, -2.86, 0.0], ["Se", 0.01, -3.81, -1.66], ["Se", 0.01, -3.81, 1.66], ["Se", -3.29, 1.91, 1.66], ["Se", -3.29, 1.91, -1.66]], "0": [["Se", 0.02, 1.81, -1.7], ["Se", 0.02, 1.81, 1.7], ["Se", -1.59, -1.11, 1.61], ["Se", -1.59, -1.11, -1.61], ["Se", 1.61, -1.11, -1.61], ["Se", 1.61, -1.11, 1.61], ["W", -1.61, 2.72, 0.0], ["W", 1.64, 2.71, 0.0], ["W", -3.29, -0.16, 0.0], ["W", 3.3, -0.16, 0.0], ["W", -1.64, -3.09, 0.0], ["W", 1.65, -3.09, 0.0], ["Se", -3.27, 1.75, 1.66], ["Se", -3.27, 1.75, -1.66], ["Se", 3.31, 1.74, 1.66], ["Se", 3.31, 1.74, -1.66]], "-1": [["Se", 0.03, 1.73, 1.74], ["Se", 0.02, 1.73, -1.75], ["Se", -1.54, -1.25, -1.58], ["Se", -1.54, -1.25, 1.58], ["Se", 1.57, -1.24, 1.58], ["Se", 1.57, -1.24, -1.58], ["W", -1.57, 2.62, 0.0], ["W", 1.62, 2.61, 0.0], ["W", -3.27, -0.3, 0.0], ["W", 3.3, -0.29, 0.0], ["W", -1.62, -3.26, 0.0], ["W", 1.66, -3.26, 0.0], ["Se", -3.25, 1.62, 1.65], ["Se", -3.25, 1.62, -1.65], ["Se", 3.3, 1.62, 1.65], ["Se", 3.3, 1.62, -1.65]]}}}, "notes": {"on all the methods": ["Charges from +3 to −1 were calculated, in a supercell of 54 atoms whose images lie 9.9 Å apart. There, at one mean-value k-point, away from Γ, VASP relaxed 42 defect structures with PBEsol, and then, with r²SCAN+rVV10, the best at each charge that the defect held. A relaxation stops, often at its first step in the second functional, once it is predicted to gain under 4 meV more in the first or 8 meV in the second (16 after its first step), and that gain is counted. One that runs out of steps may have up to 50 meV left. The size correction (after Kumagai and Oba) uses a static permittivity of 6.4 to 14.6 by axis. That correction takes the crystal as uniform, and served for the search's comparisons of sites, structures and spins in PBEsol and r²SCAN+rVV10, and for relaxation energies. For the formation energies and levels it was then replaced, in each functional and supercell, by a like correction for a Gaussian charge in a stack of dielectric slabs, one for each layer, with 0.7 Å of vacuum between them and the same overall permittivities. That includes a dipole across the nearest gap between layers, whose size was matched to the far atoms' potentials. None of the tests against measurements used the slabs. Of the structures in PBEsol, 20 began from random distortions, at charges of +1, 0 and −1. Where PBEsol left other forms near the best there, the lowest few were relaxed in r²SCAN+rVV10 too. Last, two in PBEsol began from the best structure of a nearby charge. That stage found no clearly lower state that is counted.", "Only the nearest neighbours are listed, so longer bonds may be left out.", "Every value leaves out spin–orbit coupling, which in r²SCAN+rVV10 narrows the host's gap by 0.08 eV (7%). It is strong in the 5d shell of Re, so any level or spin that involves that shell is less sure.", "The host was relaxed with its symmetry kept. On a coarser k-mesh that both codes took, VASP's gap with the supercell's PAW files differs from our DFT code's in HSE06 by +0.019 eV (+1.3%), and in DD-RSH-CAM by +0.040 eV (+2.7%).", "DD-RSH-CAM's share of exact exchange comes from the electronic permittivity in r²SCAN, and wasn't made self-consistent. Fitted to the screening in the random-phase approximation on r²SCAN's bands, its inverse range is 1.36 Å⁻¹.", "The search can still miss a lower structure. In 91 settled defects of a random sample, twelve further random starting structures at each charge that they held lowered the least energy at some Fermi level by over 0.1 eV in 11, in r²SCAN's first supercell. The median of those falls was 0.4 eV (17% of the gap), and the largest 1.9 eV. Counting unstable charges too, 27 of 424 states fell by over 0.1 eV. This record's values include no such further random structures.", "To scale any error here, 0.1 eV is 6.7% of this crystal's gap in HSE06. The tests and other runs of ours that the methods' notes cite mostly used earlier builds of the programs."], "on r²SCAN+rVV10": ["Aligned by the mean electrostatic potential, HSE06's valence-band top lies 0.20 eV below r²SCAN+rVV10's, and its conduction-band bottom 0.18 eV above r²SCAN+rVV10's, whose gap is 1.12 eV with the supercell's settings. Unless it is said below, a deep level stays put while those edges move, so its depth changes by that edge's shift.", "With r²SCAN+rVV10, VASP also relaxed the states that are stable or nearly so in a larger supercell, of 114 atoms whose images lie 14.4 Å apart, and corrected them likewise. That changed their energies by +0.04 eV at +1, +0.05 eV at 0, +0.05 eV at 0 with the electron trapped and 0.00 eV at −1. In that cell they and the perfect crystal were last relaxed with four k-points in place of one, which by itself changed their energies by up to 0.01 eV, except that a state with a trapped or a widely spread carrier kept one, and takes that change from a state without it. The results include those changes, while the structures and the relaxation that follows a capture are the first cell's. Any other charge takes the change of the nearest one that was repeated without a trapped carrier. Counting from the valence-band top, the first cell alone gave (+1/0) at 1.11 eV; (0/−1) at 1.44 eV.", "At a charge of +1, it has 6 Se at 2.51 Å, where W had 6 Se at 2.53 Å. At a charge of 0, with one unpaired electron and 47% of the atoms' spin on one Re, it has 6 Se at 2.48 to 2.53 Å, where W had 6 Se at 2.53 Å. At a charge of −1, it has 6 Se at 2.46 to 2.55 Å, where W had 6 Se at 2.53 Å, and lies 0.3 Å off the site.", "At a charge of 0 the defect can capture a hole from the valence-band top, which frees 1.12 eV. The atoms then move, by 3.1 amu^½ Å in mass-weighted distance, and give 0.23 eV to phonons, so the emission peaks at 0.90 eV. By the forces that set off that motion, the phonons' mean energy is 16 meV, and so the Huang–Rhys factor is 14. That makes the band 0.14 eV wide at half its height in the cold, and 0.26 eV at 300 K. The two states' parabolas cross 0.88 eV up, which is the classical barrier to capture without light. Any error in HSE06's gap passes into these energies. Stiff modes rule the phonons' mean energy, so the Huang–Rhys factor is a lower bound. This isn't the light of a transition within Re's own d or f shells, which wasn't calculated. In our tests of an earlier version of this method in GaN, emission peaks were 0.15 to 0.9 eV too low, or 4 to 26% of its gap.", "Each layer's mean position in its plane was held, since in a supercell one defect can make whole layers slide, as it couldn't in a large crystal. Where Re has a partly filled d or f shell, its levels are less sure, since r²SCAN misplaces such a shell.", "The level (0/−1) lies inside r²SCAN's own conduction band, and would leave the gap if it moved with that edge to HSE06's. The level (0/−1) lies so near the conduction-band bottom that the charge −1 may not be stable.", "The formation energies count from the elements at 0 K, and not from a real growth, since a compound that limits that is held out so that predictions can be checked on it. So they don't tell how readily the defect forms, and may be below zero."], "on HSE06": ["Our DFT code then relaxed the perfect cell and four of the defect's structures in HSE06, on the same lattice but without dispersion forces. The perfect cell's atoms moved by up to 0.01 Å, which gained 0.03 eV, and the defect's structures were given the same moves beforehand. The valence-band top and the gap of 1.51 eV are HSE06's by our DFT code for the crystal's own cell, whose atoms were relaxed likewise, but on a k-mesh and with its symmetry kept. That widened the gap by 0.01 eV.", "At each structure's end our DFT code searched for a lower electronic state, with the net spin free. The atoms were held in that search, so it can miss a state that is lower only once they have moved. For the states that count it found none more than 0.03 eV lower.", "With r²SCAN+rVV10, VASP also relaxed the states that are stable or nearly so in a larger supercell, of 114 atoms whose images lie 14.4 Å apart, and corrected them likewise. That changed their energies by +0.04 eV at +1, +0.05 eV at 0 and 0.00 eV at −1. In that cell they and the perfect crystal were last relaxed with four k-points in place of one, which by itself changed their energies by up to 0.01 eV, except that a state with a trapped or a widely spread carrier kept one, and takes that change from a state without it. HSE06 wasn't run in that cell, and its energies at those charges are given the same changes. Any other charge takes the change of the nearest one that was repeated without a trapped carrier. Where its own electron is spread and not trapped, that state takes the change of the one without it.", "As the Fermi level rises through the gap, the defect's charge goes from +1 to 0, then −1. (+1/0) lies 1.07 eV above the valence-band top and 0.44 eV below the conduction-band bottom. (0/−1) lies 1.35 eV above the valence-band top and 0.16 eV below the conduction-band bottom.", "Counting from the valence-band top, the study from r²SCAN+rVV10's energies, in HSE06's gap of 1.50 eV on r²SCAN's structure, has (+1/0) at 1.12 eV; (0/−1) at 1.39 eV.", "At a charge of +1, it has 6 Se at 2.51 Å, where W had 6 Se at 2.52 Å. At a charge of 0, with one unpaired electron and 44% of the atoms' spin on one Re, it has 6 Se at 2.47 to 2.52 Å, where W had 6 Se at 2.52 Å. At a charge of −1, it has 6 Se at 2.44 to 2.55 Å, where W had 6 Se at 2.52 Å, and lies 0.3 Å off the site.", "The defect's own relaxation in HSE06 gained 0.00 eV at +1, 0.01 eV at 0 and 0.02 eV at −1.", "At a charge of 0 the defect can capture a hole from the valence-band top, which frees 1.07 eV. The atoms then move, by 3.3 amu^½ Å in mass-weighted distance, and give 0.27 eV to phonons, so the emission peaks at 0.80 eV. By the forces that set off that motion, the phonons' mean energy is 17 meV, and so the Huang–Rhys factor is 16. That makes the band 0.16 eV wide at half its height in the cold, and 0.28 eV at 300 K. The two states' parabolas cross 0.59 eV up, which is the classical barrier to capture without light. Any error in HSE06's gap passes into these energies. Stiff modes rule the phonons' mean energy, so the Huang–Rhys factor is a lower bound. This isn't the light of a transition within Re's own d or f shells, which wasn't calculated. This hybrid's light, as it's calculated here, wasn't checked against measurement.", "Each layer's mean position in its plane was held, since in a supercell one defect can make whole layers slide, as it couldn't in a large crystal. Where Re has a partly filled d or f shell, its levels are less sure, since its starting structures and spins come from semilocal functionals, and a hybrid too can misplace such a shell."], "on DD-RSH-CAM": ["Our DFT code then relaxed the perfect cell and four of the defect's structures in DD-RSH-CAM, on the same lattice but without dispersion forces. The perfect cell's atoms moved by up to 0.01 Å, which gained 0.02 eV, and the defect's structures were given the same moves beforehand. The valence-band top and the gap of 1.51 eV are DD-RSH-CAM's by our DFT code for the crystal's own cell, whose atoms were relaxed likewise, but on a k-mesh and with its symmetry kept. That widened the gap by 0.01 eV. DD-RSH-CAM's share of exact exchange falls from 100% at short range to 8% at long range, which is the inverse of the crystal's electronic permittivity, and is half way between at 0.4 Å. Where a band edge is made of d levels whose shell isn't full, DD-RSH-CAM's gap can be far too wide: by 1 to 3 eV in the monoxides from MnO to NiO (Liu et al., 2020, J. Phys.: Condens. Matter 32, 015502). In our tests it is 0.7 eV too wide in TiO₂, whose shell is empty, and in LiCoO₂, whose cobalt has no moment, it is 6.5 eV where HSE06 gives 4.2.", "At each structure's end our DFT code searched for a lower electronic state, with the net spin free. The atoms were held in that search, so it can miss a state that is lower only once they have moved. For the states that count it found none more than 0.03 eV lower.", "With r²SCAN+rVV10, VASP also relaxed the states that are stable or nearly so in a larger supercell, of 114 atoms whose images lie 14.4 Å apart, and corrected them likewise. That changed their energies by +0.04 eV at +1, +0.05 eV at 0 and 0.00 eV at −1. In that cell they and the perfect crystal were last relaxed with four k-points in place of one, which by itself changed their energies by up to 0.01 eV, except that a state with a trapped or a widely spread carrier kept one, and takes that change from a state without it. DD-RSH-CAM wasn't run in that cell, and its energies at those charges are given the same changes. Any other charge takes the change of the nearest one that was repeated without a trapped carrier. Where its own electron is spread and not trapped, that state takes the change of the one without it.", "As the Fermi level rises through the gap, the defect's charge goes from +1 to 0, then −1. (+1/0) lies 1.07 eV above the valence-band top and 0.44 eV below the conduction-band bottom. (0/−1) lies 1.38 eV above the valence-band top and 0.13 eV below the conduction-band bottom.", "Counting from the valence-band top, the study from r²SCAN+rVV10's energies, in HSE06's gap of 1.5 eV, has (+1/0) at 1.12 eV; (0/−1) at 1.39 eV. That puts (+1/0) 0.38 eV and (0/−1) 0.11 eV below HSE06's conduction-band bottom.", "At a charge of +1, it has 6 Se at 2.50 Å, where W had 6 Se at 2.52 Å. At a charge of 0, with one unpaired electron and 45% of the atoms' spin on one Re, it has 6 Se at 2.47 to 2.53 Å, where W had 6 Se at 2.52 Å. At a charge of −1, it has 6 Se at 2.44 to 2.55 Å, where W had 6 Se at 2.52 Å, and lies 0.3 Å off the site.", "The defect's own relaxation in DD-RSH-CAM gained 0.00 eV at +1, 0.00 eV at 0 and 0.01 eV at −1.", "At a charge of 0 the defect can capture a hole from the valence-band top, which frees 1.07 eV. The atoms then move, by 3.2 amu^½ Å in mass-weighted distance, and give 0.26 eV to phonons, so the emission peaks at 0.81 eV. By the forces that set off that motion, the phonons' mean energy is 17 meV, and so the Huang–Rhys factor is 15. That makes the band 0.16 eV wide at half its height in the cold, and 0.28 eV at 300 K. The two states' parabolas cross 0.63 eV up, which is the classical barrier to capture without light. Any error in DD-RSH-CAM's gap passes into these energies. Stiff modes rule the phonons' mean energy, so the Huang–Rhys factor is a lower bound. This isn't the light of a transition within Re's own d or f shells, which wasn't calculated. This hybrid's light, as it's calculated here, wasn't checked against measurement.", "Each layer's mean position in its plane was held, since in a supercell one defect can make whole layers slide, as it couldn't in a large crystal. Where Re has a partly filled d or f shell, its levels are less sure, since its starting structures and spins come from semilocal functionals, and a hybrid too can misplace such a shell."]}, "run_times": ["HSE06 single point, with a search for lower states, in our DFT code, 2 runs (54 atoms): 234 to 301 s each on 8 vCPUs (AMD EPYC, Intel Xeon).", "HSE06 relaxation, with a search for lower states, in our DFT code, 5 runs (54 atoms): 198 to 775 s each on 8 vCPUs (AMD EPYC, Intel Xeon).", "HSE06 band edges of the host in our DFT code (6 atoms): 7 s on 16 vCPUs (AMD EPYC).", "HSE06 relaxation of the host's own cell in our DFT code (6 atoms): 26 s on 8 vCPUs (Intel Xeon).", "HSE06 band edges of the host in our DFT code (6 atoms): 41 s on 8 vCPUs (Intel Xeon).", "DD-RSH-CAM single point, with a search for lower states, in our DFT code, 2 runs (54 atoms): 306 to 548 s each on 8 vCPUs (AMD EPYC, Intel Xeon).", "DD-RSH-CAM relaxation, with a search for lower states, in our DFT code, 5 runs (54 atoms): 205 to 958 s each on 8 vCPUs (AMD EPYC, Intel Xeon).", "DD-RSH-CAM band edges of the host in our DFT code (6 atoms): 7 s on 16 vCPUs (AMD EPYC).", "DD-RSH-CAM relaxation of the host's own cell in our DFT code (6 atoms): 17 s on 8 vCPUs (Intel Xeon).", "DD-RSH-CAM band edges of the host in our DFT code (6 atoms): 17 s on 8 vCPUs (AMD EPYC).", "HSE06 single point of a reference in our DFT code, 2 runs (1 to 2 atoms): 14 to 20 s each on 8 vCPUs (AMD EPYC).", "r²SCAN+rVV10 single point, with a search for lower states, in our DFT code, 4 runs (54 atoms): 133 to 154 s each on 8 vCPUs (AMD EPYC, Intel Xeon).", "r²SCAN+rVV10 single point of a reference in our DFT code, 2 runs (1 to 2 atoms): 3 to 6 s each on 8 vCPUs (AMD EPYC).", "G₀W₀ of the host in our DFT code (6 atoms): 12 s on 16 vCPUs (AMD EPYC).", "G₀W₀ of a doped supercell in our DFT code, 2 runs (54 atoms): 130 to 150 s each on 16 vCPUs (Intel Xeon)."]}